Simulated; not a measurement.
{"formula": "KScO2", "space_group": "R-3m", "property": "point defect", "of": {"defect": "F on O's site"}, "method": {"name": "HSE06 supercell at one k-point, with the atoms held where r²SCAN left them after a search in PBEsol, and corrected for its size", "program": "VASP 6.6.1, with our DFT code for the band gap and the permittivities, and pydefect 0.10.1 for the correction"}, "notes": ["Charges from +1 to −1 were calculated, in a supercell of 64 atoms whose images lie 9.6 Å apart. There, at one mean-value k-point, away from Γ, VASP relaxed nine defect structures with PBEsol, and then, with r²SCAN, the best at each charge that the defect held. A relaxation stops, often at its first step in the second functional, once it is predicted to gain under 4 meV more in the first or 8 meV in the second, and that gain is counted. One that runs out of steps may have up to 50 meV left. The size correction (after Kumagai and Oba) uses a static permittivity of 8.4 to 19.0 by axis.", "Only the nearest neighbours are listed, so longer bonds may be left out.", "The remaining notes are on the crystal's structure and ground state.", "The gap in r²SCAN is typically 20 to 30% too narrow, by our tests."], "caution": "Some of these results are doubtful; see the notes after them.", "values": {"host_band_gap_eV": 5.36, "stable_charges": [1, 0], "further_charges_may_be_stable": true, "transition_levels": [{"charges": "+1/0", "above_valence_band_eV": null, "below_conduction_band_eV": null}]}, "structure": {"cell": {"a": 3.213, "c": 18.314}, "sites": [["K", "3a", 0, 0, 0], ["Sc", "3b", 0, 0, 0.5], ["O", "6c", 0, 0, 0.226]], "relaxed_in": "r²SCAN", "starting_structure": "a calculated one from the Materials Project"}, "ground_state": {"method": "r²SCAN", "program": "our DFT code", "energy_above_hull_meV_per_atom": 0, "magnetic_order": "none"}, "notes_on_the_results": {"notes": ["VASP then ran HSE06 on two of the defect's structures and on the perfect cell, with the atoms held. Those are the states that were stable in r²SCAN or might become so, and the hybrid hasn't tested any other charge. The valence-band top is the perfect cell's highest level, moved by r²SCAN's step from its k-point to the true top, and the gap of 5.4 eV is HSE06's by our DFT code.", "As the Fermi level rises through the gap, the defect's charge goes from +1 to 0. (+1/0) isn't settled: at a charge of 0, the study in r²SCAN, with self-interaction taken out, traps its electron, and the hybrid binds it less than that study does, and by under 0.6 eV if at all, on a structure from that study. It isn't known whether the defect can turn negative.", "Counting from the valence-band top, the study from r²SCAN's energies, in the same gap, has (+1/0) at 4.95 eV. That study's energy at a charge of 0 isn't plain r²SCAN's, whose self-interaction tends to spread a carrier. The trapped electron's energy is taken from its orbital, as calculated in the same structure without that carrier.", "At a charge of +1, it has 3 Sc at 2.32 Å and 3 K at 2.66 Å, where O had 3 Sc at 2.15 Å and 3 K at 2.70 Å.", "With self-interaction taken out, the study in r²SCAN traps an electron 0.41 eV from the conduction-band bottom, at a charge of 0. Methods can differ by half an eV or more on such a carrier, even on one structure.", "At a charge of −1 the extra electrons spread widely from each of the search's usual starting structures that settled in PBEsol, whose conduction band lies too low. So three distorted starting structures were relaxed again at a k-point where that band lies 0.40 eV higher. None gave a settled structure with those electrons localised in the gap. A DX centre isn't ruled out.", "These further numbers aren't settled. A state at a charge of 0 isn't counted, since a carrier is bound less than in r²SCAN with its self-interaction taken out. If it is counted, then by HSE06's own states, at +1 and 0, (+1/0) lies 0.12 eV inside the conduction band.", "No starting structure put a second electron into the first one's distortion, so a state with two may lie lower than any here, which would deepen its level or add one.", "HSE06 often makes so wide a gap too narrow, by a few tenths of an eV or, in the widest, by over 2 eV, so levels may lie further from one edge or both than is given, and one just inside the true gap may be missed."], "on_the_method": {"known_error": "Twenty donors' levels were 0.13 eV from measured ones on average, but the eight deeper than 0.1 eV were 0.3 off and the worst 1.2."}}, "run_times": {"this_property": ["Our DFT code, r²SCAN single point (4 atoms, 196 k-points): 2 s on 4 vCPUs (AMD EPYC).", "Our DFT code, HSE06 single point with band energies (4 atoms, 100 k-points, bands at 4 k-points): 77 s on 16 vCPUs (Intel Xeon).", "Our DFT code, r²SCAN single point with band energies (4 atoms, 432 k-points, bands at 4 k-points): 4 s on 4 vCPUs (AMD EPYC).", "Our DFT code, r²SCAN DFPT Γ-point phonons, permittivity and Born charges with their ground state (4 atoms, 196 k-points, further k-points of its own for the field's response): 13 s on 4 vCPUs (AMD EPYC).", "pydefect, finite-size charge corrections, 12 runs: 2 to 4 s each on 4 vCPUs (AMD EPYC), summing to 29 s.", "Its runs, timed or not, include those on the perfect crystal, and the semilocal search for the defect's structures."]}}